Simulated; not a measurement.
{"formula": "Mn2Ni3Rh3", "space_group": "Pmmm", "property": "Bader charges", "method": {"name": "r²SCAN, with Bader's analysis of the density", "program": "our DFT code", "known_error": "In our tests on over 100 crystals, our DFT code's and VASP's mean charges of an element differed by 0.01 e in the median, and by about 0.3 e at most, in perchlorates, where our DFT code's match a calculation with all the electrons."}, "notes": ["Sites are numbered by element in the order of the structure's list, and are given only where an element's atoms differ by 0.05 e or more.", "A Bader charge is not an oxidation state: in a salt it's usually smaller, and in an alloy it also counts how the atoms share the space.", "Our own script averages the atoms' charges, and gives any maximum of the density on a bond between two like atoms of a non-metal or metalloid to those atoms.", "Electrons between the atoms, as in an electride, count as an atom's unless the density has a maximum there.", "The remaining notes are on the crystal's structure and ground state.", "r²SCAN can give a metal moments that are too large, or that the real one lacks, and can choose the wrong order."], "structure": {"cell": {"a": 3.723, "b": 3.729, "c": 7.242}, "sites": [["Mn", "2q", 0, 0, 0.2432], ["Ni", "1e", 0, 0.5, 0], ["Ni", "2t", 0.5, 0.5, 0.2466], ["Rh", "1b", 0.5, 0, 0], ["Rh", "1d", 0.5, 0, 0.5], ["Rh", "1g", 0, 0.5, 0.5]], "relaxed_in": "r²SCAN", "starting_structure": "a calculated one from the Alexandria database"}, "values": {"mean_charges_e": {"Mn": 0.82, "Ni": -0.05, "Rh": -0.5}, "charges_of_unlike_sites_e": {"Ni1": -0.1, "Ni2": -0.02, "Rh1": -0.6, "Rh2": -0.44, "Rh3": -0.45}, "mean_basin_volumes_Å3": {"Mn": 10.0, "Ni": 11.4, "Rh": 15.4}}, "ground_state": {"method": "r²SCAN", "program": "our DFT code", "energy_above_hull_meV_per_atom": 37, "magnetic_order": "antiferromagnetic"}, "run_times": {"this_property": ["Our DFT code, r²SCAN single point with Bader charges (16 atoms, 462 k-points, spin-polarised): 81 s on 16 vCPUs (Intel Xeon)."]}}